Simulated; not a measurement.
{"formula": "BaLaCuS3", "space_group": "Pnma", "property": "lattice thermal conductivity", "of": {"temperature_K": 300}, "method": {"name": "the phonons' Boltzmann equation with three-phonon, four-phonon and isotope scattering, and wave-like tunnelling between branches, on forces from r²SCAN", "program": "The DFT code, phono3py 4.13 and FourPhonon 1.3, with our own scripts for the force constants", "known_error": "In our test of r²SCAN near 300 K on 44 crystals that are bonded in three dimensions, it lay typically 13% above single crystals' measured values and 50% above polycrystals', and one in ten was off by a factor of 2."}, "notes": ["The crystal is taken as perfectly ordered, and any mixing of its elements on one kind of site, as in a solid solution, would usually lower the conductivity, and greatly if their masses differ widely.", "The conductivity is a mean over directions, for the perfect lattice as it is at 0 K, whether or not that survives to this temperature.", "The force constants were fitted to the forces in 58 randomly displaced supercells, with Born charges found by perturbation theory with r²SCAN.", "The strongest bonds set the cubic forces' share, which says little of a loosely held atom.", "The carriers' medians are weighted by the heat that each mode carries, and that of the free path needn't be the product of the other two. These medians follow whichever modes still carry the heat, so more scattering can raise them.", "Branches are counted from the lowest at each wavevector.", "The phonons' mesh has 275 wavevectors, and a listed mode's share of the heat is that of all its equivalent wavevectors together. The modes nearest Γ also stand for the longer waves that the mesh misses, so their shares, and those of the lowest frequencies, depend on the mesh.", "Tunnelling between branches is in the conductivity, and is left out of the shares of the heat and of the medians.", "The grains' walls are taken to scatter every phonon. The values by axis within one grain have the bulk crystal's tunnelling.", "Wavevectors q are in the reciprocal axes of the conventional cell.", "The remaining notes are on the crystal's structure and ground state.", "r²SCAN puts Cu's and Ag's filled d levels too high, so such a compound's gap is typically 0.6 to 1.1 eV too narrow, and can close."], "values": {"conductivity_W_per_m_K": 1.9, "conductivity_by_axis_W_per_m_K": {"a": 1.8, "b": 2.2, "c": 1.7}, "isotopically_pure_conductivity_W_per_m_K": 1.9, "conductivity_in_100_nm_grains_W_per_m_K": 1.4, "conductivity_by_axis_within_one_100_nm_grain_W_per_m_K": {"a": 1.3, "b": 1.8, "c": 1.2}, "frequency_below_which_heat_is_carried_in_100_nm_grains_cm-1": {"50%": 49, "90%": 110}, "percent_of_heat_by_the_lowest_three_branches_in_100_nm_grains": 56, "lattice_thermal_diffusivity_mm2_per_s": 1.2, "isochoric_heat_capacity_MJ_per_m3_K": 1.64, "heat_carriers": {"median_free_path_nm": 26, "median_speed_km_per_s": 2.4, "median_lifetime_ps": 9.8, "percent_of_heat_capacity_that_carries_half_the_heat": 0.75}, "frequency_below_which_heat_is_carried_cm-1": {"50%": 42, "90%": 95}, "percent_of_heat_by_frequency_cm-1": {"0 to 40": 44, "40 to 60": 29, "60 to 80": 13, "80 to 100": 4, "100 to 120": 3, "120 to 140": 3, "over 140": 2}, "percent_of_heat_by_branch": {"1": 22, "2": 18, "3": 25, "4": 5, "5": 6, "6": 2, "7 to 72": 22}, "modes_that_carry_the_most_heat": [{"branch": 3, "at": "q = (1/5, 1/11, 0)", "equivalent_wavevectors": 4, "frequency_cm-1": 42, "speed_km_per_s": 4.3, "lifetime_ps": 20, "percent_of_heat": 3.9}, {"branch": 3, "at": "q = (1/5, 0, 1/5)", "equivalent_wavevectors": 4, "frequency_cm-1": 38, "speed_km_per_s": 4.4, "lifetime_ps": 19, "percent_of_heat": 3.5}, {"branch": 3, "at": "q = (1/5, 0, 0)", "equivalent_wavevectors": 2, "frequency_cm-1": 27, "speed_km_per_s": 4.5, "lifetime_ps": 29, "percent_of_heat": 3.1}, {"branch": 3, "at": "q = (0, 0, 1/5)", "equivalent_wavevectors": 2, "frequency_cm-1": 24, "speed_km_per_s": 4.2, "lifetime_ps": 33, "percent_of_heat": 2.9}, {"branch": 3, "at": "q = (1/5, 1/11, 1/5)", "equivalent_wavevectors": 8, "frequency_cm-1": 50, "speed_km_per_s": 4.0, "lifetime_ps": 9.8, "percent_of_heat": 2.8}, {"branch": 1, "at": "q = (1/5, 1/11, 1/5)", "equivalent_wavevectors": 8, "frequency_cm-1": 25, "speed_km_per_s": 2.4, "lifetime_ps": 19, "percent_of_heat": 2.0}, {"branch": 3, "at": "q = (0, 1/11, 0)", "equivalent_wavevectors": 2, "frequency_cm-1": 33, "speed_km_per_s": 4.5, "lifetime_ps": 14, "percent_of_heat": 2.0}, {"branch": 3, "at": "q = (0, 1/11, 1/5)", "equivalent_wavevectors": 4, "frequency_cm-1": 43, "speed_km_per_s": 4.5, "lifetime_ps": 9.4, "percent_of_heat": 2.0}], "heat_capacity_weighted_anharmonic_linewidth_percent_of_frequency": 3.7, "cubic_forces_at_classical_thermal_displacements_percent_of_harmonic": 20, "four_phonon_percent_of_heat_carrying_phonons_scattering": 6, "tunnelling_percent_of_conductivity": 12}, "structure": {"cell": {"a": 11.365, "b": 4.244, "c": 11.833}, "sites": [["Ba", "4c", 0.183, 0.25, 0.0086], ["La", "4c", 0.011, 0.25, 0.6814], ["Cu", "4c", 0.2533, 0.25, 0.2918], ["S", "4c", 0.1124, 0.25, 0.4402], ["S", "4c", 0.2747, 0.25, 0.7055], ["S", "4c", 0.4483, 0.25, 0.3497]], "relaxed_in": "r²SCAN", "starting_structure": "a calculated one from the Materials Project"}, "ground_state": {"method": "r²SCAN", "program": "dft", "energy_above_hull_meV_per_atom": 0, "magnetic_order": "none"}, "notes_on_the_results": {"notes": ["The conductivity would be 6% higher without four-phonon scattering, and unchanged in the relaxation-time approximation.", "Our own correction for the longest sound waves, which phono3py's mesh samples poorly, gives 13% of the conductivity.", "Tunnelling isn't calculated again for the mean values without four-phonon scattering, with one isotope of each element and in grains, but is held at 0.22 W/(m K).", "By the fitted force constants, the lowest optical mode at Γ is 60 cm⁻¹, moving the atoms mostly along b, with 49% of its kinetic energy on Ba, 39% on Cu and 10% on S; and the lowest mode of the waves that double the cell, at q = (1/2, 0, 0), is 36 cm⁻¹, moving the atoms mostly along b, with 32% of its kinetic energy on La, 32% on Ba, 19% on S and 17% on Cu. Under 40 cm⁻¹ the fit can be off by tens of cm⁻¹, and can hide a weak instability.", "A separate calculation of its harmonic spectrum, by frozen waves, found no imaginary mode at its own wavevectors."]}, "run_times": {"this_property": ["Drawing of randomly displaced supercells: 2 s on 4 vCPUs (AMD EPYC).", "r²SCAN single point, 62 runs: from 18 s (72 atoms, 4 k-points) to 90 s (120 atoms, 2×2×2 k-mesh) on 16 vCPUs (AMD EPYC), summing to 44 min.", "r²SCAN DFPT permittivity and Born charges with their ground state (24 atoms, 40 k-points, further k-points of its own for the field's response): 94 s on 16 vCPUs (AMD EPYC).", "phono3py and FourPhonon, phonon Boltzmann transport with three-phonon scattering and randomly sampled four-phonon processes, after a fit of force constants to given forces (24 atoms, 275 three-phonon q-points): 6.6 min on 16 vCPUs (Intel Xeon).", "Together these used 14 vCPU-hours."]}}